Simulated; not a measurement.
{"material": "amorphous Al₅₃Y₂₄Hf₂₃ oxide", "family": "amorphous high-κ oxides", "design": {"base": "Al", "second": "Hf", "second_percent": 23, "third": "Y", "third_percent": 24, "fourth": null, "fourth_percent": 0, "nitrogen": 0}, "nominal_atomic_percent": {"Al": 20.27, "Hf": 8.8, "O": 61.76, "Y": 9.18}, "method": "One cell of this glass, which learned potentials quenched from the melt and DFT then relaxed. One cell's values scatter about the glass's. Springs kept the hot anions from pairing. So fast a quench leaves more disorder than a real glass has, and the composition may really crystallise or unmix. VASP then calculated the cells in r²SCAN+rVV10 at one k-point, without spin. A cell counts as relaxed if no force is over 0.15 eV/Å. A learned potential proposes how the ions follow a strain or a field, and directions in which it slides are pinned. That can leave one cell's modulus a fifth too high. The moduli are Voigt's averages, an upper bound. Neighbours are counted within 1.32 times the cation's usual distance to its three nearest anions, and their means are over the cations. The mean bond length averages each kind of bond's median. The formation energy is from the elements' crystals and molecules, whose runs had their own cutoff and k-meshes, with no correction. The electrons' responses are plain r²SCAN's. The spectrum is of independent electrons on a finer mesh, with the empty bands raised by HSE06's shift. Tauc's line is fitted where α is 30,000 to 200,000 per cm, and no gap is given where it ends well below the cells' lowest transitions. The index is at 633 nm, from ε∞ in a finite field, with that spectrum's dispersion.", "check_against_measurements": {"summary": "Against measurements on dense films and bulk glasses of oxides and oxynitrides, this method's mean error, and its root-mean-square error in a change, were: density 1% low and 5% (45 cases); Young's modulus 18% low and 21% (29 cases); index 1% high and 3% (34 cases); dielectric constant κ 3% low and 37% (76 cases); Tauc gap 13% low and 23% (31 cases, and 1 with no value). Over amorphous materials of all sorts, they were 1% high and 2% for 50 bond lengths, and 1% high and 13% for 53 coordination numbers. No formation energy or thermal conductivity was compared.", "properties": {"density": {"bar": "met", "least_change_taken_as_resolved": "12%"}, "Young's modulus": {"bar": "missed, with an error in a change of 21% (23% among films), against a bar of 11% and 64% for predicting no change", "least_change_taken_as_resolved": "26%"}, "refractive index": {"bar": "missed, with an error in a change of 4.1% among films, against a bar of 3.5% and 19% for predicting no change", "least_change_taken_as_resolved": "7%"}, "dielectric constant κ": {"bar": "missed, with an error in a change of 37% (45% among films), against a bar of 15% and 90% for predicting no change", "least_change_taken_as_resolved": "57%"}, "Tauc gap": {"bar": "missed, with an error in a change of 23%, against a bar of 9% and 39% for predicting no change", "least_change_taken_as_resolved": "26%"}, "mean bond length": {"bar": "missed, with an error in a change of 2.7% among films, against a bar of 2% and 22% for predicting no change", "least_change_taken_as_resolved": "4%"}, "mean coordination number": {"bar": "missed, with an error in a change of 13% (15% among films), against a bar of 10% and 69% for predicting no change", "least_change_taken_as_resolved": "17%"}}}, "atoms_in_the_cell": {"Al": 21, "Hf": 9, "O": 63, "Y": 9}, "density_g_per_cm3": 5.389, "youngs_modulus_gpa": 126.869, "mean_coordination": 5.462, "mean_bond_length_angstrom": 2.033, "formation_energy_ev_per_atom": -3.503, "static_dielectric_constant": 12.906, "refractive_index": 1.861, "tauc_gap_ev": 5.752, "bulk_modulus_gpa": 104.77, "shear_modulus_gpa": 48.864, "electronic_dielectric_constant": 3.387, "hse06_gap_between_levels_at_gamma_ev": 5.547, "failures": [], "structure_from_the_learned_potential": {"cubic_cell_side_angstrom": 10.724, "positions_angstrom": {"Al": [[7.276, 10.011, 4.728], [8.961, 0.281, 10.108], [6.029, 6.59, 7.416], [2.607, 3.408, 0.828], [6.441, 3.862, 6.807], [6.301, 3.856, 2.036], [7.854, 1.932, 5.005], [7.887, 7.32, 9.272], [6.809, 0.905, 7.719], [2.072, 6.474, 5.516], [8.463, 7.918, 6.177], [2.518, 4.026, 6.578], [1.435, 8.431, 1.865], [8.863, 2.511, 1.243], [9.972, 3.132, 6.813], [10.013, 6.246, 4.042], [6.946, 5.947, 4.367], [5.913, 7.977, 2.234], [4.932, 8.15, 5.25], [2.678, 7.91, 9.655], [8.109, 5.591, 1.426]], "Hf": [[0.013, 8.704, 8.86], [1.254, 5.258, 8.914], [5.006, 5.714, 10.347], [2.858, 10.667, 4.19], [6.187, 0.423, 2.019], [5.846, 9.688, 9.758], [0.393, 5.079, 1.714], [9.699, 0.093, 2.968], [0.705, 2.748, 4.028]], "O": [[10.62, 10.569, 9.684], [0.537, 6.973, 4.932], [6.49, 2.946, 5.221], [1.645, 8.696, 0.121], [2.278, 3.459, 8.346], [10.388, 4.04, 8.471], [10.595, 9.183, 2.181], [1.26, 4.321, 0.023], [6.308, 9.472, 3.277], [9.065, 9.658, 4.566], [4.712, 6.926, 1.29], [7.534, 0.096, 9.105], [8.8, 8.727, 9.785], [1.665, 6.682, 2.061], [9.126, 2.081, 10.259], [5.936, 5.131, 8.504], [9.772, 8.798, 7.086], [6.449, 2.575, 8.163], [1.891, 10.277, 5.936], [1.874, 8.461, 8.177], [7.095, 2.333, 1.625], [2.621, 9.623, 2.449], [8.524, 6.659, 4.871], [0.873, 3.414, 5.984], [2.005, 5.721, 7.104], [7.834, 6.965, 7.574], [0.187, 6.825, 9.485], [9.711, 6.511, 2.234], [7.368, 7.104, 1.987], [1.934, 3.846, 2.427], [2.673, 0.737, 8.833], [10.074, 2.042, 2.401], [5.575, 7.04, 3.862], [9.565, 2.258, 5.12], [6.609, 4.755, 0.56], [6.873, 8.605, 5.713], [4.231, 3.321, 6.696], [5.253, 0.173, 8.057], [6.142, 7.588, 9.44], [5.078, 0.565, 0.197], [4.398, 9.885, 5.249], [7.491, 0.564, 6.137], [6.222, 5.481, 5.949], [2.062, 1.813, 0.503], [4.644, 1.013, 3.096], [4.079, 3.875, 10.668], [7.412, 4.798, 3.067], [6.369, 9.245, 0.922], [2.552, 1.932, 4.457], [10.24, 1.512, 7.537], [10.542, 4.59, 3.632], [8.449, 6.166, 10.4], [4.765, 7.727, 6.99], [8.598, 10.715, 1.149], [9.255, 4.222, 1.033], [8.306, 3.826, 7.042], [3.955, 9.097, 9.662], [0.616, 0.54, 3.976], [2.881, 4.852, 4.912], [3.119, 6.241, 9.673], [3.251, 7.513, 4.741], [4.756, 4.136, 2.726], [7.67, 0.81, 3.625]], "Y": [[8.829, 8.361, 1.182], [4.203, 2.367, 8.769], [10.505, 10.688, 6.061], [4.42, 2.943, 4.473], [8.26, 4.064, 9.292], [2.934, 10.645, 0.313], [0.774, 1.971, 9.267], [3.573, 5.992, 3.077], [3.449, 9.789, 7.363]]}}, "structure_relaxed_by_dft": {"cubic_cell_side_angstrom": 10.705, "positions_angstrom": {"Al": [[7.253, 10.006, 4.725], [8.947, 0.275, 10.091], [6.019, 6.572, 7.385], [2.626, 3.404, 0.849], [6.395, 3.852, 6.797], [6.267, 3.844, 2.015], [7.845, 1.94, 4.999], [7.877, 7.301, 9.25], [6.804, 0.904, 7.708], [2.079, 6.481, 5.528], [8.458, 7.916, 6.156], [2.527, 4.019, 6.576], [1.422, 8.413, 1.851], [8.842, 2.501, 1.242], [9.959, 3.134, 6.801], [9.997, 6.234, 4.039], [6.931, 5.936, 4.344], [5.894, 7.967, 2.23], [4.928, 8.147, 5.244], [2.668, 7.889, 9.627], [8.091, 5.577, 1.422]], "Hf": [[0.014, 8.685, 8.863], [1.258, 5.243, 8.907], [5.006, 5.727, 10.316], [2.858, 10.653, 4.172], [6.184, 0.419, 2.006], [5.838, 9.667, 9.729], [0.38, 5.061, 1.705], [9.687, 0.095, 2.968], [0.713, 2.747, 4.021]], "O": [[10.612, 10.552, 9.686], [0.531, 6.954, 4.951], [6.47, 2.937, 5.206], [1.629, 8.676, 0.107], [2.281, 3.447, 8.336], [10.365, 4.036, 8.456], [10.57, 9.164, 2.174], [1.275, 4.3, 0.03], [6.308, 9.458, 3.266], [9.042, 9.636, 4.559], [4.694, 6.928, 1.283], [7.532, 0.08, 9.078], [8.783, 8.711, 9.772], [1.649, 6.668, 2.05], [9.104, 2.071, 10.239], [5.932, 5.12, 8.476], [9.752, 8.788, 7.085], [6.441, 2.568, 8.164], [1.894, 10.271, 5.926], [1.863, 8.44, 8.149], [7.074, 2.327, 1.612], [2.62, 9.587, 2.435], [8.501, 6.653, 4.852], [0.874, 3.418, 5.975], [2.02, 5.714, 7.105], [7.819, 6.959, 7.552], [0.187, 6.806, 9.494], [9.685, 6.493, 2.232], [7.339, 7.077, 1.99], [1.924, 3.837, 2.437], [2.669, 0.725, 8.828], [10.059, 2.043, 2.397], [5.561, 7.035, 3.856], [9.562, 2.234, 5.109], [6.591, 4.748, 0.547], [6.855, 8.595, 5.71], [4.248, 3.324, 6.696], [5.25, 0.166, 8.041], [6.13, 7.553, 9.442], [5.079, 0.563, 0.173], [4.407, 9.884, 5.233], [7.478, 0.571, 6.124], [6.206, 5.469, 5.922], [2.079, 1.812, 0.513], [4.621, 1.003, 3.069], [4.082, 3.871, 10.646], [7.383, 4.775, 3.053], [6.36, 9.227, 0.916], [2.553, 1.934, 4.479], [10.224, 1.514, 7.532], [10.518, 4.581, 3.63], [8.435, 6.148, 10.377], [4.749, 7.705, 6.98], [8.569, 0.004, 1.152], [9.235, 4.209, 1.024], [8.284, 3.806, 7.011], [3.949, 9.067, 9.641], [0.64, 0.53, 3.951], [2.888, 4.854, 4.914], [3.11, 6.223, 9.659], [3.241, 7.526, 4.73], [4.716, 4.128, 2.69], [7.656, 0.82, 3.617]], "Y": [[8.788, 8.351, 1.193], [4.205, 2.356, 8.791], [10.499, 10.674, 6.053], [4.407, 2.954, 4.46], [8.243, 4.051, 9.267], [2.93, 10.619, 0.309], [0.779, 1.968, 9.264], [3.552, 6.0, 3.068], [3.439, 9.775, 7.35]]}}, "run_times": ["melt and quench on the learned potential PET-MAD-S 1.6 (with VASP's single points, to correct its pressure), 6 runs (102 atoms): 3,883 to 7,679 s each on 4 vCPUs (AMD EPYC, Intel Xeon).", "r²SCAN+rVV10 relaxation in VASP, 6 runs (102 atoms): 273 to 549 s each on 16 vCPUs (AMD EPYC, Intel Xeon).", "r²SCAN response to a field in VASP, 4 runs (102 atoms): 804 to 1,636 s each on 16 vCPUs (AMD EPYC).", "r²SCAN+rVV10 force constants in VASP, 4 runs (102 atoms): 471 to 1,044 s each on 16 vCPUs (AMD EPYC, Intel Xeon).", "r²SCAN+rVV10 elastic constants in VASP, 6 runs (102 atoms): 688 to 1,534 s each on 16 vCPUs (AMD EPYC, Intel Xeon).", "HSE06 levels in VASP, 4 runs (102 atoms): 142 to 356 s each on 16 vCPUs (AMD EPYC).", "r²SCAN optical spectrum in VASP, 4 runs (102 atoms): 452 to 703 s each on 16 vCPUs (AMD EPYC, Intel Xeon)."]}